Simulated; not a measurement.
{"formula": "(NH4)2MnF6", "space_group": "P6_3mc", "property": "band gap", "method": {"name": "HSE06, without phonons or spin–orbit coupling", "program": "dft", "known_error": "In our tests on 44 magnetic insulators of 3d metals, HSE06 missed the measured gap, mostly an edge of absorption, by 0.7 eV on average, and was usually too wide."}, "notes": ["Excitations within a partly filled d shell can absorb light far below this gap.", "The remaining notes are on the crystal's structure and ground state.", "r²SCAN+U+rVV10 can choose the wrong magnetic order, or give one to a crystal that really has none."], "caution": "The crystal's structure or ground state is in some doubt; see the notes after the results.", "values": {"band_gap_eV": 5.7, "gap_type": "direct", "valence_top_at": "M", "conduction_bottom_at": "M", "least_direct_gap_eV": 5.7, "sizes_of_the_largest_moments_within_atomic_spheres_μB": {"Mn": 2.54}}, "structure": {"cell": {"a": 5.769, "c": 9.279}, "sites": [["N", "2a", 0, 0, 0], ["N", "2b", "1/3", "2/3", 0.2286], ["H", "2a", 0, 0, 0.3898], ["H", "2b", "1/3", "2/3", 0.3386], ["H", "6c", 0.0967, 0.9033, 0.5362], ["H", "6c", 0.4294, 0.5706, 0.1912], ["Mn", "2b", "1/3", "2/3", 0.8562], ["F", "6c", 0.1844, 0.8156, 0.744], ["F", "6c", 0.4817, 0.5183, 0.9687]], "relaxed_in": "r²SCAN+U+rVV10 (U = 1.7 eV on Mn)", "starting_structure": "a calculated one from the Materials Project"}, "ground_state": {"method": "r²SCAN+U+rVV10", "program": "dft", "energy_above_hull_meV_per_atom": 31, "band_gap_eV": 4.06, "magnetic_order": "ferromagnetic", "kind_of_order_is_decided_in_this_method": false}, "notes_on_the_results": {"notes": ["Both edges belong to the majority spin.", "The conduction bands are as low at L, to within 0.01 eV.", "The remaining notes are on the crystal's structure and ground state.", "The magnetic order is undecided, since the lowest states are too close to rank with confidence.", "The gap depends on the order: in r²SCAN+U+rVV10 and on the same k-points, another state, with opposed spins and no net moment, has a gap that is 0.06 eV wider."]}, "run_times": {"this_property": ["HSE06 single point with band energies (34 atoms, 32 k-points, bands at 3 k-points, spin-polarised): 48 s on 16 vCPUs (AMD EPYC)."]}}